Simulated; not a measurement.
{"formula": "MnAs2S4", "space_group": "C2/m", "property": "refractive index and optical absorption", "method": {"name": "r²SCAN+rVV10 by independent particles, moved to HSE06's gap, without excitons, local fields, phonons or spin–orbit coupling", "program": "dft", "known_error": "We have no test on magnets, and in our tests on 54 other crystals with direct gaps over 1.2 eV, it missed the refractive index measured below the gap by 3% on average."}, "notes": ["In a magnet one shift for all transitions is crude, and those within an ion's own shell, which colour many such crystals, are missing. Local fields would lower the index and the absorption most for light polarised perpendicular to its chains.", "The onsets share the error of HSE06's gap. In our tests on eight chalcogenides of divalent manganese, HSE06 missed the measured gap by 0.3 eV on average, and was about 1 eV too narrow in the one oxide.", "The remaining notes are on the crystal's structure and ground state.", "Without a U, the gap in r²SCAN+rVV10 of a compound with moments on an open d shell can be several times too narrow.", "r²SCAN+rVV10 can choose the wrong magnetic order, or give one to a crystal that really has none."], "caution": "Some of these results are doubtful; see the notes after them.", "values": {"refractive_index_at_long_wavelengths": 3.07, "electronic_permittivity": 9.44, "refractive_index_at_589_nm": 3.49, "refractive_index_at_589_nm_by_polarisation": {"perpendicular to the ab plane": 3.23, "along b": 3.63, "along a": 3.61}, "birefringence_at_long_wavelengths": 0.445, "birefringence_at_589_nm": 0.399, "abbe_number": null, "onset_of_direct_absorption_at_1_per_μm_eV": 1.82, "onset_above_band_gap_eV": 0.24, "onset_of_direct_absorption_at_10_per_μm_eV": 2.61, "direct_absorption_at_589_nm_per_μm": 6.0, "efficiency_of_an_ideal_solar_cell_0.5_μm_thick_by_direct_absorption_percent": 22.4}, "structure": {"cell": {"a": 12.737, "b": 3.573, "c": 14.489, "beta": 115.61}, "sites": [["Mn", "2a", 0, 0, 0], ["Mn", "2c", 0, 0, 0.5], ["As", "4i", 0.2435, 0, 0.3805], ["As", "4i", 0.3643, 0, 0.1247], ["S", "4i", 0.0043, 0, 0.1768], ["S", "4i", 0.1746, 0, 0.6783], ["S", "4i", 0.3426, 0, 0.9613], ["S", "4i", 0.3866, 0, 0.5433]], "relaxed_in": "r²SCAN+rVV10", "starting_structure": "a guess, made by putting other elements into a known structure and scaling its cell"}, "ground_state": {"method": "r²SCAN+rVV10", "program": "dft", "energy_above_hull_meV_per_atom": 30, "magnetic_order": "antiferromagnetic"}, "notes_on_the_results": {"notes": ["Every transition is moved up by 0.82 eV, which makes the least direct gap 1.72 eV, as in HSE06. The band gap in HSE06 is 1.59 eV, and without phonons nothing is absorbed between the two.", "The transition across r²SCAN+rVV10's least direct gap is forbidden or nearly so: its Kane energy 2|p|²/m is under 0.01 eV. The first transition at that point whose mean Kane energy is 1 eV or more lies 1.03 eV higher.", "Some polarisation reaches 1 per μm at 1.80 eV, and at 2.00 eV all of them do, a spread of 0.20 eV. The first polarisation lies along b and the last nearly perpendicular to the ab plane, 90° apart.", "Up to 9 eV, the mean ε₂, smoothed, has peaks of 12 at 3.5 eV and 12 at 4.5 eV.", "Light of 589 nm lies above the direct gap, so the index there is the real part of a complex one, which we haven't tested and which can change fast with the wavelength. The mean index rises by 0.4656 from 656 to 486 nm, for an Abbe number of 5.3, which doesn't count, since the crystal absorbs at or near those wavelengths.", "Sunlight (AM1.5G) offers 26.0 mA/cm² above the band gap of 1.59 eV, of which a film 500 nm thick on a mirror, with no reflection at its front, absorbs 19.0 by direct transitions. With only the radiative loss of a perfect absorber with that gap, a film's efficiency would be 22.4%."]}, "run_times": {"this_property": ["HSE06 single point with band energies (28 atoms, 18 k-points, bands at 8 k-points, spin-polarised): 98 s on 32 vCPUs (AMD EPYC).", "r²SCAN+rVV10 single point with independent-particle optics, 2 runs (28 atoms, 72 k-points, spin-polarised): 61 s (1 k-point for the optics, 60 empty bands) and 36 min (133 empty bands) on 16 vCPUs (AMD EPYC).", "Together these used 11 vCPU-hours."]}}